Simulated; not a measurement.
{"formula": "Sr2YPtO6", "space_group": "P2_1/c", "property": "magnetic ground state among collinear orders", "method": {"name": "r²SCAN", "program": "dft", "known_error": "On oxides and halides that come out as metals without a U in our tests, it told rightly whether a magnet has a net moment or is an antiferromagnet in 25 of 44, and gave moments to 32 of 38 that have no magnetic order. Its competing phases and elements may have used one too. Put on one zero, their energies agreed within 0.13 meV per atom in nine of ten, but about one magnetic run in fifty ended in another state."}, "notes": ["The moments are spins alone, and a site's is that within a sphere whose radius is about 0.4 of its atom's shortest bond.", "A label such as O1 counts that element's sites, in the structure's order.", "The values with spin–orbit coupling rest on a further run, with no atom moved and the spins started along c. All the others leave it out.", "Without a U, r²SCAN can turn an insulating oxide or halide with moments into a metal.", "r²SCAN can give a metal moments that are too large, or that the real one lacks, and can choose the wrong order."], "caution": "Some of these results are doubtful; see the notes after them.", "structure": {"cell": {"a": 5.785, "b": 5.818, "c": 9.995, "beta": 124.99}, "sites": [["Sr", "4e", 0.2585, 0.0339, 0.7508], ["Y", "2a", 0, 0, 0], ["Pt", "2d", 0.5, 0, 0.5], ["O", "4e", 0.1941, 0.0161, 0.2644], ["O", "4e", 0.2666, 0.7023, 0.0371], ["O", "4e", 0.3392, 0.2284, 0.0381]], "relaxed_in": "r²SCAN", "starting_structure": "a calculated one from the Alexandria database"}, "values": {"magnetic_order": "ferromagnetic", "kind_of_order_is_decided_in_this_method": true, "net_moment_μB_per_formula_unit": 1.0, "magnetisation_T": 0.085, "site_moments_μB": {"Pt": 0.34, "O1": 0.09, "O2": 0.08, "O3": 0.09}, "spin_polarisation_at_fermi_level_percent": -98, "whole_band_gap_of_the_insulating_spin_eV": 2.88, "with_spin_orbit": {"sizes_of_spin_moments_μB": {"Pt": 0.0}, "net_spin_moment_μB_per_formula_unit": 0.0}, "without_it_on_the_same_k_points": {"sizes_of_spin_moments_μB": {"Pt": 0.34}, "net_spin_moment_μB_per_formula_unit": 1.0}, "list_of_orders": [{"order": "parallel spins", "energy_meV_per_magnetic_atom": 0}, {"order": "spins opposed in 1/6 of the Pt–Pt pairs at 5.78 Å and 1/3 at 5.81 Å", "energy_meV_per_magnetic_atom": 11.4}, {"order": "spins opposed in 1/3 of the Pt–Pt pairs at 5.78 Å and 1/3 at 5.81 Å", "energy_meV_per_magnetic_atom": 18.6}, {"order": "spins opposed in 1/3 of the Pt–Pt pairs at 5.78 Å and 2/3 at 5.81 Å", "energy_meV_per_magnetic_atom": 22}, {"order": "spins opposed in all of the Pt–Pt pairs at 5.78 Å and none at 5.81 Å", "energy_meV_per_magnetic_atom": 26}]}, "ground_state": {"method": "r²SCAN", "program": "dft", "energy_above_hull_meV_per_atom": 0}, "notes_on_the_results": {"notes": ["By their coarse meshes of k-points, the list's energies can be several meV off.", "The polarisation is averaged over about 0.1 eV, and is negative since it favours the minority spin.", "This is the lowest state found from ten collinear starts. The list's distances and energies, per Pt, are from rougher runs with fewer k-points, on the structure relaxed from parallel spins. With the full k-points, and relaxed only where that promised a gain, the best other state of short period lies 20 meV per Pt higher. An order that turns over less often, as with two layers up and two down, lies closer to parallel spins, at +11.6 meV per Pt with the full k-points, but isn't counted as the best other state. At least one more order whose period is longer than the shortest in its direction lies closer too, and isn't counted either. The list leaves out further states, from +25 up.", "It is a half-metal, with its gap in the majority spin.", "Its states at the Fermi level have no value with spin–orbit coupling, since the ground state and the further runs with it and without it don't all have the same net moment, which may or may not be the coupling's doing.", "The moments vanish in a run with spin–orbit coupling, so the magnetic order that is given may exist only without it."]}}